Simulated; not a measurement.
{"formula": "HfZr2Fe9", "space_group": "R-3m", "property": "magnetic ground state among collinear orders", "method": {"name": "r²SCAN", "program": "dft", "known_error": "On metals of V to Ni other than oxides and halides in our tests, it told rightly whether a magnet has a net moment or is an antiferromagnet in 82 of 96, made strong magnets' net moments 14% too large on average, and gave moments to 13 of 22 that have no magnetic order. Its competing phases and elements may have used any of our builds. Put on one zero, their energies agreed within 0.13 meV per atom in nine of ten, but about one magnetic run in fifty ended in another state."}, "notes": ["The moments are spins alone, and a site's is that within a sphere whose radius is about 0.4 of its atom's shortest bond.", "A label such as Fe1 counts that element's sites, in the structure's order.", "The values with spin–orbit coupling rest on a further run, with no atom moved and the spins started along c. All the others leave it out.", "Moments that are too large can reverse the polarisation's sign, as they do in iron.", "r²SCAN puts the magnetic metals Cr, Fe and Co too low in energy beside many of their compounds, so one that has been made can seem unstable, most of all where that element is among its competing phases.", "In our tests r²SCAN made most magnetic metals' net moments too large, a few by over half. A weak moment can be several times too large, and even a large one may not be real."], "caution": "Some of these results are doubtful; see the notes after them.", "values": {"magnetic_order": "ferrimagnetic", "kind_of_order_is_decided_in_this_method": true, "net_moment_μB_per_formula_unit": 18.02, "magnetisation_T": 1.24, "site_moments_μB": {"Hf": -0.52, "Zr": -0.69, "Fe1": 2.39, "Fe2": 2.6, "Fe3": 2.51}, "spin_polarisation_at_fermi_level_percent": -18, "with_spin_orbit": {"sizes_of_spin_moments_μB": {"Hf": 0.52, "Zr": 0.69, "Fe": {"from": 2.38, "to": 2.59}}, "net_spin_moment_μB_per_formula_unit": 17.9}, "without_it_on_the_same_k_points": {"sizes_of_spin_moments_μB": {"Hf": 0.52, "Zr": 0.7, "Fe": {"from": 2.38, "to": 2.59}}, "net_spin_moment_μB_per_formula_unit": 17.9}, "list_of_orders": [{"order": "parallel spins on Fe1, Fe2 and Fe3 with Hf and Zr opposed", "energy_meV_per_magnetic_atom": 0}, {"order": "spins opposed in none of the Fe2–Fe3 pairs at 2.44 Å, all at 2.46 Å and none of the Fe1–Fe3 pairs at 2.47 Å", "energy_meV_per_magnetic_atom": 129}, {"order": "spins opposed in all of the Fe2–Fe3 pairs at 2.44 Å, none at 2.46 Å and none of the Fe1–Fe3 pairs at 2.47 Å", "energy_meV_per_magnetic_atom": 146}]}, "structure": {"cell": {"a": 4.954, "c": 23.991}, "sites": [["Hf", "3a", 0, 0, 0], ["Zr", "6c", 0, 0, 0.1416], ["Fe", "3b", 0, 0, 0.5], ["Fe", "6c", 0, 0, 0.333], ["Fe", "18h", 0.166, 0.834, 0.2504]], "relaxed_in": "r²SCAN", "starting_structure": "a calculated one from the Alexandria database"}, "ground_state": {"method": "r²SCAN", "program": "dft", "energy_above_hull_meV_per_atom": 39}, "notes_on_the_results": {"notes": ["By their coarse meshes of k-points, the list's energies can be several meV off.", "The polarisation is averaged over about 0.1 eV, and is negative since it favours the minority spin.", "This is the lowest state found from 20 collinear starts. The list's distances and energies, per Fe, are from rougher runs with fewer k-points, on the structure relaxed from parallel spins. With the two compared states relaxed and with the full k-points, the best other state whose large spins aren't parallel lies 125 meV per Fe higher. The list leaves out further states, from +185 up."]}}